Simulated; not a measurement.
{"material": "amorphous Al₀.₅La₀.₅O₀.₉₁N₀.₃₉ on GaN", "family": "amorphous insulators on GaN and silicon carbide", "design": {"channel": "GaN", "host": "Al", "guest": "La", "share": 0.5, "nitrogen": 0.3}, "what": "one cell of amorphous Al₀.₅La₀.₅O₀.₉₁N₀.₃₉", "formula": "Al23La23N18O42", "method": "Quenched from the melt with the learned potential PET-MAD, which also gave the vibrations, and relaxed with its cell in r²SCAN (our DFT code). The gap with vibrations is from one snapshot, so its difference from the gap at rest is noisy. A gap is at Γ. It passes over one filled level for every 20 anions, and up to as many empty ones that are spread over fewer than ten atoms. The optical permittivity is from r²SCAN in VASP.", "check_against_measurements": {"summary": "Barriers for holes were compared with 18 photoemission values from three groups, mostly of simple oxides on GaN. A change of insulator within one group's values was 0.63 eV off, against 1.03 eV for predicting no change, but among the metal oxides alone it was hardly better than predicting no change. Barriers for electrons failed the same check (1.6 eV off, no better than no change), and oxynitrides, the interface's own dipole and the other properties are unchecked.", "properties": {"barrier for holes": {"bar": "missed, with an error in a change of 0.63 eV, where 0.5 was allowed and predicting no change gives 1.03", "least_change_taken_as_resolved": "0.65 eV"}}, "failed": {"barrier for electrons": "an error in a change of 1.63 eV, against a bar of 0.50 and 1.60 for predicting no change"}}, "known_limit": "Against 12 measured cases on GaN and SiC, ten of this method's conduction edges were within about 0.8 eV, as often high as low. MgO's was about 3 eV too low, and that of an oxide of Al and Ti 1.5 eV too high. So a change in the barrier for electrons between insulators was no better than predicting none.", "caveats": ["By our own rule, a cell is partly crystallised if its cations' strongest Bragg peak is over half a perfect crystal's. Glassy ones have 0.15 to 0.4 of it, and some lie between.", "The hybrid's gaps of these glasses can miss those of real films by about 2 eV either way. Silica's is 9.9 eV against a measured 8.9 (Afanas'ev and Stesmans, 2000), and MgO's barriers on GaN are 2.3 eV for holes and 0.1 for electrons, against a measured 1.2 and 2.8 (Supardan and colleagues, 2019)."], "quench_ps": 13.8, "partly_crystallised": false, "density_g_cm3": 4.925, "optical_permittivity_zz": 4.206, "gap_ev": {"r2scan": 3.017, "hse06": 3.819, "dielectric_dependent_pbe0": 4.457, "dielectric_dependent_pbe0_with_vibrations": 4.363}, "cations": {"Al": {"anions_around": 4.0, "median_bond_angstrom": 1.819}, "La": {"anions_around": 6.435, "median_bond_angstrom": 2.512}}, "largest_force_left_ev_angstrom": 0.053, "structure_from_learned_potential": {"lattice_angstrom": [[11.681, 0.0, 0.0], [0.0, 11.681, 0.0], [0.0, 0.0, 11.681]], "sites_fractional": [["O", 0.611, 0.4172, 0.1557], ["La", 0.3426, 0.0826, 0.4942], ["La", 0.5898, 0.8628, 0.3969], ["O", 0.1847, 0.7701, 0.1208], ["Al", 0.7683, 0.7835, 0.1863], ["Al", 0.767, 0.6895, 0.9353], ["Al", 0.5036, 0.9172, 0.7914], ["Al", 0.9727, 0.4286, 0.3006], ["Al", 0.0639, 0.1312, 0.344], ["Al", 0.1243, 0.1967, 0.6058], ["O", 0.8862, 0.7282, 0.2581], ["O", 0.653, 0.6842, 0.2171], ["O", 0.6403, 0.5572, 0.5329], ["La", 0.8905, 0.2891, 0.4907], ["O", 0.9835, 0.9625, 0.0069], ["O", 0.4205, 0.2087, 0.3086], ["O", 0.8999, 0.6196, 0.9631], ["Al", 0.1963, 0.4454, 0.847], ["O", 0.9744, 0.8925, 0.4454], ["O", 0.3752, 0.9928, 0.8019], ["O", 0.5006, 0.529, 0.3256], ["N", 0.2055, 0.1097, 0.7133], ["O", 0.5318, 0.0302, 0.4584], ["Al", 0.3524, 0.1462, 0.7745], ["La", 0.9286, 0.268, 0.8326], ["N", 0.8655, 0.966, 0.6678], ["O", 0.7652, 0.4922, 0.7402], ["O", 0.7527, 0.8029, 0.0344], ["N", 0.7782, 0.103, 0.0279], ["N", 0.4518, 0.2072, 0.6665], ["N", 0.8157, 0.3833, 0.9569], ["O", 0.1381, 0.6181, 0.6776], ["La", 0.4493, 0.5129, 0.9396], ["La", 0.6612, 0.0789, 0.6106], ["La", 0.791, 0.3092, 0.1384], ["La", 0.9431, 0.5962, 0.7594], ["O", 0.7183, 0.788, 0.54], ["N", 0.0265, 0.1254, 0.5017], ["O", 0.8177, 0.3945, 0.3172], ["La", 0.1468, 0.4659, 0.5516], ["O", 0.3765, 0.6834, 0.6995], ["Al", 0.2482, 0.9539, 0.7169], ["La", 0.6019, 0.1831, 0.9049], ["O", 0.5232, 0.8614, 0.651], ["N", 0.9792, 0.493, 0.4461], ["O", 0.2232, 0.2728, 0.1416], ["O", 0.6227, 0.0078, 0.8102], ["La", 0.3629, 0.0538, 0.195], ["Al", 0.3537, 0.3265, 0.6167], ["O", 0.922, 0.7058, 0.5934], ["La", 0.1626, 0.5731, 0.082], ["Al", 0.924, 0.0099, 0.5275], ["Al", 0.5675, 0.5577, 0.194], ["N", 0.1768, 0.8316, 0.7896], ["O", 0.4487, 0.7066, 0.4752], ["Al", 0.7072, 0.4638, 0.8816], ["La", 0.5848, 0.3118, 0.3446], ["O", 0.2529, 0.5908, 0.8859], ["Al", 0.0721, 0.2968, 0.1474], ["N", 0.639, 0.5997, 0.9244], ["N", 0.7195, 0.9264, 0.2369], ["La", 0.3266, 0.6994, 0.295], ["La", 0.5375, 0.8065, 0.0667], ["O", 0.4495, 0.6176, 0.1108], ["N", 0.0435, 0.4436, 0.8789], ["N", 0.0531, 0.2879, 0.306], ["La", 0.6115, 0.3747, 0.6498], ["Al", 0.5001, 0.5568, 0.4738], ["O", 0.2516, 0.0846, 0.0298], ["O", 0.5395, 0.0311, 0.0759], ["Al", 0.9304, 0.0804, 0.0877], ["O", 0.7981, 0.0615, 0.4548], ["O", 0.1999, 0.0612, 0.3198], ["Al", 0.9382, 0.4753, 0.9944], ["Al", 0.2797, 0.2366, 0.0039], ["La", 0.2769, 0.3449, 0.3238], ["Al", 0.8273, 0.8164, 0.6418], ["Al", 0.398, 0.7908, 0.5957], ["Al", 0.803, 0.0463, 0.3067], ["N", 0.9991, 0.4459, 0.1394], ["O", 0.9964, 0.2131, 0.0459], ["N", 0.2373, 0.2737, 0.5185], ["La", 0.1696, 0.9136, 0.9712], ["Al", 0.6757, 0.0464, 0.1362], ["O", 0.5056, 0.7995, 0.8802], ["N", 0.7904, 0.7563, 0.7895], ["La", 0.823, 0.6236, 0.4329], ["N", 0.2896, 0.8986, 0.5724], ["N", 0.9488, 0.0612, 0.2461], ["O", 0.2675, 0.3993, 0.7239], ["O", 0.2348, 0.5267, 0.2517], ["Al", 0.2421, 0.6885, 0.7687], ["La", 0.6146, 0.6801, 0.7128], ["O", 0.7426, 0.2166, 0.7504], ["O", 0.4336, 0.8643, 0.2423], ["O", 0.394, 0.2082, 0.9086], ["La", 0.0386, 0.8567, 0.2624], ["O", 0.1608, 0.7472, 0.3787], ["O", 0.0253, 0.3135, 0.649], ["La", 0.105, 0.7971, 0.5571], ["La", 0.8213, 0.9483, 0.8717], ["O", 0.2713, 0.3869, 0.9661], ["O", 0.6868, 0.2669, 0.5078], ["O", 0.5789, 0.3818, 0.857], ["O", 0.698, 0.1541, 0.2501], ["N", 0.4348, 0.429, 0.5301]]}, "structure_after_r2scan": {"lattice_angstrom": [[11.506, 0.191, 0.04], [0.191, 11.648, 0.14], [0.04, 0.14, 11.929]], "sites_fractional": [["O", 0.617, 0.4218, 0.1672], ["La", 0.3386, 0.0822, 0.497], ["La", 0.5938, 0.8573, 0.3909], ["O", 0.1941, 0.7694, 0.1247], ["Al", 0.7802, 0.7837, 0.1807], ["Al", 0.7697, 0.694, 0.932], ["Al", 0.49, 0.9093, 0.8121], ["Al", 0.9723, 0.4239, 0.2911], ["Al", 0.063, 0.1259, 0.3381], ["Al", 0.1124, 0.1914, 0.5997], ["O", 0.9047, 0.7275, 0.2456], ["O", 0.6699, 0.684, 0.2234], ["O", 0.6497, 0.5512, 0.5302], ["La", 0.8793, 0.2762, 0.4769], ["O", 0.9976, 0.9621, 0.007], ["O", 0.4126, 0.2144, 0.3218], ["O", 0.9031, 0.6161, 0.9633], ["Al", 0.2003, 0.4434, 0.849], ["O", 0.9669, 0.8841, 0.4411], ["O", 0.3632, 0.9952, 0.7996], ["O", 0.5054, 0.543, 0.3298], ["N", 0.1958, 0.1108, 0.7074], ["O", 0.5283, 0.0162, 0.4671], ["Al", 0.3431, 0.1476, 0.7678], ["La", 0.9219, 0.2633, 0.833], ["N", 0.8653, 0.9673, 0.6617], ["O", 0.765, 0.494, 0.7411], ["O", 0.759, 0.8038, 0.0318], ["N", 0.7832, 0.1049, 0.0258], ["N", 0.4459, 0.2023, 0.6591], ["N", 0.8115, 0.3823, 0.9552], ["O", 0.1452, 0.6262, 0.6737], ["La", 0.4488, 0.5475, 0.9388], ["La", 0.6524, 0.065, 0.6162], ["La", 0.7908, 0.3088, 0.1378], ["La", 0.9515, 0.6052, 0.7651], ["O", 0.7159, 0.7954, 0.5454], ["N", 0.0265, 0.1175, 0.4928], ["O", 0.8188, 0.3927, 0.3176], ["La", 0.114, 0.4557, 0.5784], ["O", 0.385, 0.6792, 0.7142], ["Al", 0.2386, 0.955, 0.7153], ["La", 0.595, 0.1807, 0.9077], ["O", 0.5226, 0.8549, 0.6777], ["N", 0.9933, 0.4985, 0.424], ["O", 0.2327, 0.2659, 0.1433], ["O", 0.6147, 0.9929, 0.8319], ["La", 0.3612, 0.0658, 0.1996], ["Al", 0.3497, 0.3299, 0.6109], ["O", 0.9217, 0.6993, 0.5922], ["La", 0.1485, 0.5803, 0.0804], ["Al", 0.9217, 0.0045, 0.5205], ["Al", 0.5781, 0.5643, 0.2008], ["N", 0.1703, 0.834, 0.7902], ["O", 0.4568, 0.7078, 0.49], ["Al", 0.7034, 0.4687, 0.8792], ["La", 0.576, 0.3173, 0.3516], ["O", 0.2393, 0.5931, 0.8859], ["Al", 0.0776, 0.2908, 0.1428], ["N", 0.6398, 0.6114, 0.9162], ["N", 0.725, 0.9258, 0.2322], ["La", 0.3338, 0.6964, 0.2866], ["La", 0.5435, 0.822, 0.075], ["O", 0.4661, 0.6305, 0.1154], ["N", 0.0414, 0.4357, 0.8671], ["N", 0.0532, 0.2813, 0.2974], ["La", 0.609, 0.3675, 0.6555], ["Al", 0.5053, 0.5577, 0.4764], ["O", 0.2586, 0.0837, 0.0321], ["O", 0.5403, 0.0481, 0.0812], ["Al", 0.9375, 0.0785, 0.0838], ["O", 0.7944, 0.0606, 0.4497], ["O", 0.1995, 0.0509, 0.3195], ["Al", 0.9386, 0.4668, 0.987], ["Al", 0.2809, 0.2366, 0.0019], ["La", 0.2596, 0.352, 0.3286], ["Al", 0.8309, 0.818, 0.6406], ["Al", 0.4037, 0.7896, 0.6086], ["Al", 0.8036, 0.0434, 0.3046], ["N", 0.9972, 0.4384, 0.1318], ["O", 0.004, 0.2106, 0.0433], ["N", 0.2233, 0.2841, 0.5229], ["La", 0.1974, 0.9084, 0.9685], ["Al", 0.6806, 0.052, 0.1353], ["O", 0.4443, 0.8142, 0.9195], ["N", 0.7983, 0.7607, 0.789], ["La", 0.8383, 0.629, 0.4222], ["N", 0.2907, 0.8979, 0.5791], ["N", 0.9496, 0.0618, 0.242], ["O", 0.2685, 0.3989, 0.7244], ["O", 0.2436, 0.5291, 0.2321], ["Al", 0.2413, 0.6914, 0.7693], ["La", 0.6305, 0.6705, 0.6961], ["O", 0.7303, 0.2056, 0.7564], ["O", 0.4395, 0.8688, 0.2442], ["O", 0.3858, 0.2063, 0.8973], ["La", 0.0496, 0.8617, 0.2578], ["O", 0.1711, 0.7519, 0.376], ["O", 0.9992, 0.2979, 0.6434], ["La", 0.1119, 0.7944, 0.5496], ["La", 0.8324, 0.9504, 0.8694], ["O", 0.27, 0.3884, 0.9696], ["O", 0.6808, 0.2606, 0.5111], ["O", 0.5709, 0.3947, 0.8591], ["O", 0.6973, 0.1547, 0.2486], ["N", 0.4414, 0.425, 0.5251]]}, "run_times": ["r²SCAN and HSE06 on the channel's crystal in our DFT code (4 atoms): 11 s on 16 vCPUs (Intel Xeon).", "melt, quench and vibrations of the glass with PET-MAD, 6 runs (106 atoms): 1,598 to 2,016 s each on 4 vCPUs (AMD EPYC).", "r²SCAN relaxation of the glass in our DFT code, 6 runs (106 atoms): 234 to 486 s each on 16 vCPUs (AMD EPYC).", "levels of the glass in our DFT code, once with HSE06 and twice with dielectric-dependent PBE0, 6 runs (106 atoms): 245 to 659 s each on 16 vCPUs (AMD EPYC, Intel Xeon).", "melt and quench of the insulator on the channel with PET-MAD, 10 runs (291 atoms): 1,149 to 1,602 s each on 16 vCPUs (AMD EPYC).", "r²SCAN relaxation of the stack in our DFT code, 10 runs (381 atoms): 429 to 1,952 s each on 16 vCPUs (AMD EPYC, Intel Xeon)."]}